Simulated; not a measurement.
{"formula": "W2MoSe6", "space_group": "P-6m2", "property": "point defect", "of": {"defect": "Ni on W's site"}, "method": {"name": "r²SCAN+rVV10 supercell at one k-point, searched from several starting structures in PBEsol, corrected for its size, and set against HSE06's band edges", "program": "VASP 6.6.1, with our DFT code for the band edges and the permittivity, and pydefect 0.10.1 for the correction", "known_error": "Twenty-nine levels of Ti to Cu, nearly all in tetrahedral semiconductors, were 0.2 eV from measured ones on average, but both in gaps of over 3.5 eV were 0.8 too high; formation energies were 0.5 eV off for Schottky and Frenkel pairs, nearly all in halides, and a like calculation of neutral oxygen vacancies was 0.8 eV off."}, "notes": ["Charges from +2 to −4 were calculated, in a supercell of 81 atoms whose images lie 9.9 Å apart. There, at one mean-value k-point, away from Γ, VASP relaxed 35 defect structures with PBEsol, and then, with r²SCAN+rVV10, the best at each charge that the defect held. A relaxation stops, often at its first step in the second functional, once it is predicted to gain under 4 meV more in the first or 8 meV in the second, and that gain is counted. One that runs out of steps may have up to 50 meV left. The size correction (after Kumagai and Oba) uses a static permittivity of 5.6 to 14.7 by axis.", "The remaining notes are on the crystal's structure and ground state.", "The gap in r²SCAN+rVV10 is typically 20 to 30% too narrow, by our tests."], "caution": "Some of these results are doubtful; see the notes after them.", "structure": {"cell": {"a": 3.301, "c": 20.302}, "sites": [["W", "2g", 0, 0, 0.3232], ["Mo", "1c", "1/3", "2/3", 0], ["Se", "2g", 0, 0, 0.0817], ["Se", "2h", "1/3", "2/3", 0.2412], ["Se", "2h", "1/3", "2/3", 0.4052]], "relaxed_in": "r²SCAN+rVV10", "starting_structure": "a calculated one from the Alexandria database"}, "values": {"host_band_gap_eV": 1.53, "stable_charges": [2, 1, 0, -1, -2], "transition_levels": [{"charges": "+2/+1", "above_valence_band_eV": 0.15, "below_conduction_band_eV": 1.38}, {"charges": "+1/0", "above_valence_band_eV": 0.28, "below_conduction_band_eV": 1.25}, {"charges": "0/-1", "above_valence_band_eV": 0.8, "below_conduction_band_eV": 0.74}, {"charges": "-1/-2", "above_valence_band_eV": 1.16, "below_conduction_band_eV": 0.37}], "formation_energy_with_fermi_level_at_valence_band_top_eV": {"+2": 1.96, "+1": 2.12, "0": 2.39, "-1": 3.19, "-2": 4.36}, "formation_energy_with_fermi_level_in_mid_gap_eV": 2.39, "growth_for_these_energies": {"favours_the_defect": "most", "chemical_potentials_from_elements_at_0_K_eV": {"Ni": -1.04, "W": -1.84}, "in_equilibrium_with": ["the phases into which the crystal would decompose, in its place", "solid NiSe₂ from the Materials Project", "solid WSe₂ from the Materials Project"]}, "unpaired_electrons": {"+2": null, "+1": 1, "0": null, "-1": 1, "-2": 0}, "capture_of_a_carrier": {"charge_before": -1, "captures": "hole", "zero_phonon_line_eV": 0.8, "relaxation_energy_eV": 0.06, "mean_phonon_energy_meV": null, "huang_rhys_factor": null, "classical_barrier_to_nonradiative_capture_eV": null, "emission_peak_if_radiative_eV": 0.73, "emission_width_at_300_K_eV": 0.13}}, "ground_state": {"method": "r²SCAN+rVV10", "program": "our DFT code", "energy_above_hull_meV_per_atom": 11, "magnetic_order": "none"}, "notes_on_the_results": {"notes": ["Aligned by the mean electrostatic potential, HSE06's valence-band top lies 0.20 eV below r²SCAN+rVV10's, and its conduction-band bottom 0.21 eV above r²SCAN+rVV10's, whose gap is 1.13 eV with the supercell's settings. These values leave out spin–orbit coupling, which narrows the ground state's gap by 0.08 eV. Unless it is said below, a deep level stays put while those edges move, so its depth changes by that edge's shift.", "At a charge of −2, it has 5 Se at 2.31 to 2.52 Å, where W had 6 Se at 2.53 Å (of which 1 Se is now 3.39 Å away), and lies 0.7 Å off the site. At a charge of −1, with one unpaired electron and 75% of the atoms' spin on four W, it has 5 Se at 2.31 to 2.51 Å, where W had 6 Se at 2.53 Å (of which 1 Se is now 3.39 Å away), and lies 0.7 Å off the site. At a charge of 0, it has 5 Se at 2.31 to 2.50 Å, where W had 6 Se at 2.53 Å (of which 1 Se is now 3.39 Å away), and lies 0.6 Å off the site. At a charge of +1, with one unpaired electron and 61% of the atoms' spin on two W, it has 5 Se at 2.31 to 2.51 Å, where W had 6 Se at 2.53 Å (of which 1 Se is now 3.39 Å away), and lies 0.6 Å off the site. At a charge of +2, it has 6 Se at 2.36 to 2.79 Å, where W had 6 Se at 2.53 Å, and lies 0.4 Å off the site.", "These energies put the crystal 9 meV per atom above its competing phases of other formulas, which is within the functional's error, so it is taken as level with them, which narrows the chemical potentials' range or fixes them.", "At a charge of −1 the defect can capture a hole from the valence-band top, which frees 0.80 eV. The atoms then move, by 1.8 amu^½ Å in mass-weighted distance, and give 0.06 eV to phonons, so the emission peaks at 0.73 eV. They relax too little within the cell for the phonons' energy to be told from noise, but by a classical estimate the band is 0.13 eV wide at half its height at 300 K. As it came, that energy is 18 meV, for a Huang–Rhys factor of 3.4, which is only for information. The two states' parabolas cross 2.2 eV up, which is the classical barrier to capture without light. Any error in HSE06's gap passes into these energies. This isn't the light of a transition within Ni's own d or f shells, which wasn't calculated. With so little relaxation the barrier can't be told from noise either. In our tests in GaN, this method's emission peaks were 0.15 to 0.9 eV too low.", "Where Ni has a partly filled d or f shell, its levels are less sure, since r²SCAN misplaces such a shell. The spin isn't settled, since with two unpaired electrons the charge of 0 lies only about 0.02 eV higher than with none. At a charge of +2 a state with two unpaired electrons lay lowest in PBEsol, but had some of its charge in a band. So the one that was kept, with no unpaired electrons, may be an excited state, and that charge more stable than it seems. That near the valence-band top, and at so high a charge, (+2/+1) may not lie in the gap at all, given the error of the correction for the cell's size. Not every starting structure settled in the search for a distortion that traps a hole at a charge of −2, so a lower state at a charge of −1 may have been missed.", "The level (+2/+1) lies inside r²SCAN's own valence band, and would leave the gap if it moved with that edge to HSE06's. The charge +1 is stable by only 0.06 eV, which is within this method's error, so it may not be stable at all. Only the nearest neighbours are listed, so longer bonds may be left out.", "The remaining notes are on the crystal's structure and ground state.", "The crystal lies 11 meV per atom above another structure of this formula, one from our own calculations in space group Cmcm."]}, "run_times": {"this_property": ["Our DFT code, r²SCAN single point, 2 runs (9 atoms): 13 s (98 k-points) and 17 s (242 k-points) on 4 vCPUs (AMD EPYC).", "Our DFT code, r²SCAN single point with band energies, 2 runs (9 atoms, 98 k-points): 18 s (bands at 23 k-points) and 23 s (bands at 47 k-points) on 4 vCPUs (AMD EPYC).", "Our DFT code, HSE06 single point with band energies (9 atoms, 128 k-points, bands at 3 k-points): 95 s on 16 vCPUs (Intel Xeon).", "Our DFT code, r²SCAN single point with band energies (9 atoms, 162 k-points, bands at 4 k-points): 18 s on 4 vCPUs (Intel Xeon).", "Our DFT code, r²SCAN DFPT Γ-point phonons, permittivity and Born charges with their ground state (9 atoms, 200 k-points, further k-points of its own for the field's response): 99 s on 16 vCPUs (Intel Xeon).", "pydefect, finite-size charge corrections, 40 runs: 2 to 4 s each on 4 vCPUs, summing to 90 s.", "Its runs, timed or not, include those on the perfect crystal, and any on an element, but not those behind its hull of competing phases."]}}